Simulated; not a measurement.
{"formula": "Pt3AlSi5", "space_group": "C2/c", "property": "relaxed structure and formation energy", "method": {"name": "r²SCAN", "program": "dft", "known_error": "On alloys and other crystals with few anions or none in our tests, it missed measured formation enthalpies by 0.05 eV per atom and volumes by 1.5% on average. Its competing phases and elements may have used any of our builds. Put on one zero, their energies agreed within 0.13 meV per atom in nine of ten, but about one magnetic run in fifty ended in another state."}, "notes": ["A learned potential took the relaxation's first steps, and DFT finished it. No distortion of lower symmetry was looked for, except any that an order of spins or orbitals brings, so the crystal may be unstable against one.", "The values with spin–orbit coupling rest on a further run, with no atom moved. All the others leave it out.", "The hull is built from a list of measured and predicted phases of these elements, in the same method. Most of those were relaxed by a learned potential and then loosely by DFT, which in a few left the potential's cell as it was.", "In our tests the cohesive energies of 22 transition metals missed by 0.4 eV per atom on average, and a compound carries its elements' errors in proportion.", "The states at the Fermi level are averaged over about 0.1 eV.", "A label such as Pt1 counts that element's sites, in the structure's order.", "The formation energy is relative to fcc Pt, fcc Al and diamond Si.", "Our list of phases has no other structure of this formula, so none was compared."], "structure": {"cell": {"a": 12.958, "b": 5.738, "c": 8.164, "beta": 108.77}, "sites": [["Pt", "4a", 0, 0, 0], ["Pt", "8f", 0.17, 0.4902, 0.3354], ["Al", "4e", 0, 0.7419, 0.25], ["Si", "4e", 0, 0.2466, 0.25], ["Si", "8f", 0.1637, 0.2541, 0.586], ["Si", "8f", 0.166, 0.2481, 0.0796]], "relaxed_in": "r²SCAN", "before_relaxation": {"source": "a guess, made by putting other elements into another crystal's structure, and relaxing or resizing it with learned potentials", "space_group": "C2/c", "cell": {"a": 12.928, "b": 5.752, "c": 8.162, "beta": 108.65}, "sites": [["Pt", "4a", 0, 0, 0], ["Pt", "8f", 0.1697, 0.4918, 0.3352], ["Al", "4e", 0, 0.743, 0.25], ["Si", "4e", 0, 0.2469, 0.25], ["Si", "8f", 0.1639, 0.2531, 0.5857], ["Si", "8f", 0.166, 0.2485, 0.08]]}}, "values": {"formation_energy_eV_per_atom": -0.584, "energy_above_hull_meV_per_atom": 0, "cohesive_energy_eV_per_atom": 5.47, "band_gap_eV": 0.0, "states_at_fermi_level_per_eV_per_atom": 0.15, "unenhanced_sommerfeld_coefficient_mJ_per_K2_per_mol_of_atoms": 0.36, "density_g_per_cm3": 8.7, "volume_Å3_per_atom": 15.96, "magnetic_order": "none", "formation_energy_with_spin_orbit_eV_per_atom": -0.584, "band_gap_with_spin_orbit_eV": 0.0, "states_at_fermi_level_with_spin_orbit_per_eV_per_atom": 0.16, "dimensions_of_bonding": 3, "is_polar": false, "nearest_neighbours_Å": {"Pt–Si": 2.48, "Pt–Al": 2.52}, "neighbours": {"Pt1": "6 Si (4 at 2.48 and 2 at 2.49 Å) and 2 Al at 2.52 Å", "Pt2": "7 Si at 2.48 to 2.51 Å and 1 Al at 2.54 Å", "Al": "4 Pt (2 at 2.52 and 2 at 2.54 Å) and 6 Si (1 at 2.84, 4 at 2.85 and 1 at 2.90 Å)", "Si1": "4 Pt (2 at 2.48 and 2 at 2.51 Å), 2 Al at 2.84 and 2.90 Å and 4 Si (2 at 2.88 and 2 at 2.91 Å)", "Si2": "4 Pt (3 at 2.48 and 1 at 2.49 Å), 1 Al at 2.85 Å and 4 Si (1 at 2.86, 2 at 2.88 and 1 at 2.91 Å)", "Si3": "4 Pt (1 at 2.49, 2 at 2.50 and 1 at 2.51 Å), 1 Al at 2.85 Å and 5 Si at 2.86 to 2.91 Å"}, "shortest_distances_of_other_pairs_Å": {"Pt–Pt": 3.94}, "lowest_mixture_of_other_formulas": [{"formula": "PtSi", "space_group": "Pnma", "share_of_atoms": 0.444, "formation_energy_eV_per_atom": -0.69, "structure_is_from": "the Materials Project"}, {"formula": "PtAlSi", "space_group": "F-43m", "share_of_atoms": 0.333, "formation_energy_eV_per_atom": -0.796, "structure_is_from": "Alexandria"}, {"formula": "Si", "share_of_atoms": 0.222}], "energy_above_that_mixture_meV_per_atom": -12}, "notes_on_the_results": {"notes": ["The relaxed crystal is itself among the listed phases, one built by analogy with a form of LiPt₃Si₅.", "No lower state came from starting with parallel spins."]}, "run_times": {"relaxation_and_ground_state": ["The learned potential PET-MAD, first guess at the structure, which DFT may not use (18 atoms): 10 s on 4 vCPUs (AMD EPYC).", "r²SCAN single point (18 atoms, 36 k-points, spin-polarised): 25 s on 4 vCPUs (AMD EPYC).", "r²SCAN single point, 4 runs (18 atoms): from 6 s (120 k-points, light settings) to 12 s (120 k-points, spin-polarised, light settings) on 16 vCPUs (AMD EPYC), summing to 37 s.", "r²SCAN relaxation, 2 runs (18 atoms, 4 steps): 11 s (135 k-points) and 24 s (288 k-points) on 16 vCPUs (AMD EPYC).", "r²SCAN single point with band energies (18 atoms, 200 k-points, bands at 236 k-points): 18 s on 16 vCPUs (AMD EPYC).", "r²SCAN single point with density of states (18 atoms, 75 k-points, 600-point k-mesh for the density of states): 12 s on 16 vCPUs (AMD EPYC).", "r²SCAN+SOC single point with density of states (18 atoms, 75 k-points, 600-point k-mesh for the density of states): 59 s on 16 vCPUs (AMD EPYC).", "Together these used 45 vCPU-minutes."]}}